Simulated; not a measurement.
{"formula": "Rb3Bi2PuTe6", "space_group": "C2/m", "property": "magnetic ordering temperature, exchange couplings and magnons", "method": {"name": "r²SCAN linear response, with a classical Monte Carlo", "program": "The DFT code and UppASD 6.0.2", "known_error": "Our tests had too few crystals with such spins to give its error."}, "notes": ["These values belong to the calculated collinear order, which may well not be the real one, and another order would have others.", "The spins are turned slightly, with all the electrons free to relax, and the energy is mapped on E = −Σ J e·e over pairs of unit vectors, so a positive J favours parallel spins.", "The response is on a k-mesh of 24 points, with 252 empty bands and a smearing of 0.05 eV.", "The Curie–Weiss temperature is much rougher than an ordering temperature, and can have the wrong sign where couplings compete.", "With the same couplings, quantum spins S would have mean-field and Curie–Weiss temperatures (S + 1)/S times as large as these classical ones.", "The remaining notes are on the crystal's structure and ground state.", "A partly filled 5f shell has several states in r²SCAN, and a calculation can end in one that is up to 0.1 eV per atom above the lowest, with another gap and another ranking of the magnetic orders.", "The ground state's band edges weren't searched for again with spin–orbit coupling, so its gap with that may be too wide. The ground state's two gaps alone don't show whether spin–orbit coupling has inverted the bands.", "With moments on an open 5f shell, the gap in r²SCAN+rVV10 was typically one to two thirds of HSE06's in our tests, both without spin–orbit coupling, which may narrow them.", "With spin–orbit coupling a gap in r²SCAN+rVV10 is usually too narrow, unless the bands are inverted, so it needn't be nearer the real one than the gap without.", "r²SCAN+rVV10 can choose the wrong magnetic order, or give one to a crystal that really has none."], "caution": "Some of these results are doubtful; see the notes after them.", "structure": {"cell": {"a": 7.946, "b": 13.751, "c": 8.85, "beta": 107.5}, "sites": [["Rb", "2a", 0, 0, 0], ["Rb", "4g", 0, 0.3327, 0], ["Bi", "4h", 0, 0.1668, 0.5], ["Pu", "2d", 0, 0.5, 0.5], ["Te", "4i", 0.2338, 0, 0.7063], ["Te", "8j", 0.2355, 0.333, 0.7043]], "relaxed_in": "r²SCAN+rVV10", "starting_structure": "a calculated one from the Alexandria database"}, "values": {"neel_temperature_K": null}, "ground_state": {"method": "r²SCAN+rVV10", "program": "dft", "energy_above_hull_meV_per_atom": 2, "magnetic_order": "antiferromagnetic", "kind_of_order_is_decided_in_this_method": false}, "notes_on_the_results": {"notes": ["Because of the f moments of Pu, none of the figures below is given as a value.", "In this calculation it is an insulator. Its spins are Pu 5.00 μB, with what they induce around them. Spin–orbit coupling is left out, and the functional describes the f moments of Pu badly, so what follows may be far from the truth.", "The chief couplings in meV, each with the first atom's number of such neighbours and how their spins lie: Pu–Pu −0.12 (4 at 7.94 Å, opposed), −0.01 (2 at 7.94 Å, parallel).", "All of one atom's couplings add up to: Pu +0.50 meV. In such a sum each counts as positive where it favours this order. The model fades them out between 7 and 14 Å, and each sum is of the faded ones, though the chief couplings are given whole. In the model, parallel spins lie 0.49 meV per spin above this order, with the structure held.", "In the model this order is stable against every small turn, so no spiral, canting or other order lies lower.", "In a classical Monte Carlo (UppASD) it orders at 1.3 K, against 1.9 K in mean field. The order's stiffness depends on distant couplings, which fade out of the model between 7 and 14 Å, so the Monte Carlo's figure is rough. The Curie–Weiss temperature is −1.9 K for these classical spins.", "Magnons, by UppASD's linear spin-wave theory without anisotropy: their band is 0.21 meV wide, and long waves travel at 0.21 km/s in the fastest direction and 0.08 in the slowest. But the long waves depend too much on distant couplings for that to be given as a value.", "In our tests this response put near neighbours' couplings up to about 4 meV too far in favour of the order that it started from. With couplings as weak as these, that can decide whether the order is stable, and raise its temperature and its magnons' energies and speeds.", "The remaining notes are on the crystal's structure and ground state.", "The ground state's moments on plutonium are the spins alone, without the orbital moments that spin–orbit coupling brings. The real moments on plutonium, and their order, may be quite different, or they may vanish.", "The magnetic order is undecided, since the orders that were compared may have ended in different structures or states."]}, "run_times": {"this_property": ["r²SCAN single point (24 atoms, 20 k-points, spin-polarised, light settings): 3.2 min on 16 vCPUs (Intel Xeon).", "r²SCAN single point with exchange couplings (24 atoms, 24 k-points, spin-polarised): 8.1 min on 32 vCPUs (Intel Xeon).", "UppASD, classical Heisenberg Monte Carlo temperature scan with the model's ground state and spin waves (2 spins and 26 couplings per cell, supercells of some thousands of spins): 23 s on 16 vCPUs (AMD EPYC).", "Together these used 5.3 vCPU-hours."]}}